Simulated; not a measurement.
{"formula": "La4RuGa3", "space_group": "Pmm2", "property": "Mössbauer parameters", "of": {"nucleus": "99Ru"}, "method": {"name": "r²SCAN", "program": "dft", "known_error": "In our tests its isomer shifts missed 11 measured ones by 0.06 mm/s on average, of a range of 1.9."}, "notes": ["The parameters are for atoms at rest. Velocities are for the γ ray of 89.4 keV. The coupling is eQVzz, for the excited level's tabulated quadrupole moment Q of +231 mb (Stone, IAEA, INDC(NDS)-0833, 2021).", "The hyperfine field rests on the calculated magnetic order, leaves out its orbital and dipolar parts, which can be as large, and isn't given as a value. In our tests on two oxides, with parallel spins, it was 0.9 and 2.9 times the measured one.", "The isomer shift is against Ru metal, from the density at the nucleus by a straight line that is fitted to the measured shifts of 11 sites. Four of those are complex ions, which we calculated in salts of our own choice. We haven't compared this nucleus's calculated couplings with measured ones.", "The gradients are those of the magnetic state, whose order, uneven filling of the orbitals or slight distortion can give a site a gradient or an asymmetry that the structure's symmetry forbids."], "caution": "The crystal's structure or ground state is in some doubt; see the notes after the results.", "values": {"sites": {"Ru": {"isomer_shift_mm_per_s": -0.34, "quadrupole_coupling_mm_per_s": -0.63, "Vzz_1e21_V_per_m2": -8.18, "asymmetry": 0.74, "Vzz_axis": "along a", "contact_hyperfine_field_T": null}}}, "structure": {"cell": {"a": 4.223, "b": 4.589, "c": 10.964}, "sites": [["La", "1a", 0, 0, 0], ["La", "1b", 0, 0.5, 0.4671], ["La", "1c", 0.5, 0, 0.6932], ["La", "1d", 0.5, 0.5, 0.1913], ["Ru", "1a", 0, 0, 0.2215], ["Ga", "1b", 0, 0.5, 0.7643], ["Ga", "1c", 0.5, 0, 0.3864], ["Ga", "1d", 0.5, 0.5, 0.9026]], "relaxed_in": "r²SCAN", "starting_structure": "a calculated one from the Alexandria database"}, "ground_state": {"method": "r²SCAN", "program": "dft", "energy_above_hull_meV_per_atom": 53, "magnetic_order": "ferromagnetic", "kind_of_order_is_decided_in_this_method": false}, "notes_on_the_results": {"notes": ["At Ru the calculation gives a contact hyperfine field of +2.6 T, counted as positive along the crystal's net spin moment.", "By Löwdin's projections, Ru's d orbitals hold 7.54 electrons, and dxy + dx²−y² − (dxz + dyz)/2 − dz² is −0.06, with z along the axis of Vzz. These counts move charge from anions to cations, so they compare only between sites with like neighbours, and to about 0.03 electron. A positive imbalance makes Vzz more positive, but uneven p orbitals, which aren't counted, often outweigh it.", "The remaining notes are on the crystal's structure and ground state.", "The crystal's relaxation moved far from the starting structure.", "The magnetic order is undecided, since a rougher run with opposed spins, which are slight within the atomic spheres, ended near or below parallel spins and wasn't followed up. DFT often gives a metal weak moments that the real one lacks, so this one's may not be real."]}, "run_times": {"this_property": ["r²SCAN single point with electric field gradients, 2 runs (8 atoms, spin-polarised): 89 s (880 k-points) and 2.4 min (1,820 k-points) on 16 vCPUs (AMD EPYC).", "r²SCAN single point (8 atoms, 432 k-points, spin-polarised): 61 s on 16 vCPUs (AMD EPYC).", "Together these used 79 vCPU-minutes."]}}